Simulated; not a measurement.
{"formula": "LaPmO2Br2", "space_group": "P4mm", "property": "relaxed structure and formation energy", "method": {"name": "r²SCAN+rVV10", "program": "our DFT code"}, "notes": ["A learned potential took the relaxation's first steps, and DFT finished it. No distortion of lower symmetry was looked for, except any that an order of spins or orbitals brings, so the crystal may be unstable against one.", "The hull is built from a list of measured and predicted phases of these elements, in the same method. Most of those were relaxed by a learned potential and then loosely by DFT, which in a few left the potential's cell as it was.", "The density takes Pm's mass number as 145.", "A label such as Br1 counts that element's sites, in the structure's order.", "Our list of phases has no other structure of this formula, so none was compared.", "Pm is calculated as trivalent, with its 4f electrons held in the core, so their moment and levels are left out. Its PAW file is pslibrary's, regenerated with an added f projector that was set by agreement with VASP.", "Holding 4f in the core leaves false steps in formation energy from one lanthanide to the next. In our tests against measurement, and relative to La₂O₃, the sesquioxides in plain r²SCAN are bound too weakly by 0.4 eV for each Pr, 0.25 for Nd and 0.1 for Sm, and too strongly by up to 0.1 for Tb to Er and 0.2 for Tm. Gd's and Lu's, with 4f in the valence, are 0.15 and 0.2 too weak on that scale. The steps are smaller in alloys. The energy above the hull mostly cancels these steps. A frozen 4f shell overstates the lanthanides' contraction. In our r²SCAN tests against measured cells, insulators' volumes were typically 2% too large with Pr or Nd and 1 to 2% too small with Dy to Tm, against 0.5% too large with Y, La or Lu.", "Promethium has no stable isotope, so this crystal is radioactive.", "The gap in r²SCAN+rVV10 is usually too narrow, but the 4f levels that are left out, above all Pr's and Tb's, can really lie inside a wide gap, and make the real one narrower still."], "values": {"formation_energy_eV_per_atom": -3.278, "energy_above_hull_meV_per_atom": 5, "band_gap_eV": 4.37, "gap_is_direct": true, "least_direct_gap_eV": 4.37, "density_g_per_cm3": 6.38, "volume_Å3_per_atom": 20.64, "magnetic_order_without_4f_moments": "none", "dimensions_of_bonding": 3, "is_polar": true, "nearest_neighbours_Å": {"Pm–O": 2.34, "La–O": 2.38, "Pm–Br": 3.25, "La–Br": 3.26}, "neighbours": {"La": "4 O at 2.38 Å and 5 Br (4 at 3.26 and 1 at 3.59 Å) [1 more Br at 3.86 Å]", "Pm": "4 O at 2.34 Å and 5 Br (4 at 3.25 and 1 at 3.57 Å) [1 more Br at 3.88 Å]", "O": "2 Pm at 2.34 Å and 2 La at 2.38 Å", "Br1": "4 Pm at 3.25 Å and 1 La at 3.59 Å", "Br2": "4 La at 3.26 Å and 1 Pm at 3.57 Å"}, "shortest_distances_of_other_pairs_Å": {"La–Pm": 3.73}, "lowest_mixture_of_other_formulas": [{"formula": "LaOBr", "space_group": "P4/nmm", "share_of_atoms": 0.5, "formation_energy_eV_per_atom": -3.334, "structure_is_from": "the Materials Project"}, {"formula": "PmOBr", "space_group": "P4/nmm", "share_of_atoms": 0.5, "formation_energy_eV_per_atom": -3.232, "structure_is_by_analogy": true}], "energy_above_that_mixture_meV_per_atom": 5}, "structure": {"cell": {"a": 4.077, "c": 7.449}, "sites": [["La", "1a", 0, 0, 0], ["Pm", "1b", 0.5, 0.5, 0.3172], ["O", "2c", 0.5, 0, 0.1637], ["Br", "1a", 0, 0, 0.518], ["Br", "1b", 0.5, 0.5, 0.796]], "relaxed_in": "r²SCAN+rVV10", "before_relaxation": {"source": "a calculated one from the Open Quantum Materials Database", "space_group": "P4mm", "cell": {"a": 4.015, "c": 8.449}, "sites": [["La", "1a", 0, 0, 0], ["Pm", "1b", 0.5, 0.5, 0.2867], ["O", "2c", 0.5, 0, 0.1482], ["Br", "1a", 0, 0, 0.4778], ["Br", "1b", 0.5, 0.5, 0.8081]]}}, "notes_on_the_results": {"notes": ["Through its 4 O and 5 Br, La shares faces with 4 La, edges with 8 Pm, and corners with 4 La. Through its 4 O and 5 Br, Pm shares faces with 4 Pm, edges with 8 La, and corners with 4 Pm.", "The crystal's strongest bonds, judged by their lengths, formed layers before its relaxation, and now form a three-dimensional network. A bond that joins them, Pm–Br, has shortened from 4.41 to 3.57 Å.", "The formation energy is relative to double hcp La, double hcp Pm, O₂ molecules and solid Br₂.", "No moments survive from a start with parallel spins.", "The band gap is direct, at Γ."], "on_the_method": {"known_error": "On compounds with a large volume per atom in our tests, it missed measured formation enthalpies by 0.06 eV per atom and volumes by 1.7% on average. Its competing phases and elements may have used any of our builds. Put on one zero, their energies agreed within 0.13 meV per atom in nine of ten, but about one magnetic run in fifty ended in another state."}}, "run_times": {"relaxation_and_ground_state": ["The learned potential PET-OMat, first guess at the structure, which DFT may not use (6 atoms): 10 s on 4 vCPUs (AMD EPYC).", "Our DFT code, r²SCAN+rVV10 single point, 2 runs (6 atoms): 13 s (294 k-points) and 20 s (64 k-points, spin-polarised) on 4 vCPUs (Intel Xeon).", "Our DFT code, r²SCAN+rVV10 relaxation, 2 runs (6 atoms, 64 k-points): 10 s (2 steps) and 22 s (9 steps) on 4 vCPUs (Intel Xeon).", "Our DFT code, r²SCAN+rVV10 single point with band energies, 2 runs (6 atoms, 64 k-points): 15 s (bands at 66 k-points) and 15 s (bands at 3 k-points) on 4 vCPUs (Intel Xeon).", "Together these used 7.0 vCPU-minutes."]}}